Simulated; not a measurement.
{"formula": "CoP3", "space_group": "Im-3", "property": "relaxed structure and ground state", "method": {"name": "revPBE", "program": "dft", "in_general": "The crystal is relaxed with density functional theory in a plane-wave PAW code, using revPBE, a GGA functional, with spin. DFT starts from a learned potential's guess (PET-MAD or PET-OMat) where that lies near the starting structure, and from the starting structure too where the guess goes far. A few collinear magnetic orders are tried wherever a moment survives, and the relaxation keeps the starting symmetry unless such an order lowers it. All this is at 0 K, for perfectly ordered crystals, without zero-point energy, spin–orbit coupling, a Hubbard U or long-range dispersion forces."}, "values": {"volume_Å3_per_atom": 14.58, "density_g_per_cm3": 4.32, "formation_energy_eV_per_atom": -0.479, "band_gap_eV": 0.0, "magnetic_order": "none"}, "structure": {"cell": {"a": 7.757}, "sites": [["Co", "8c", 0.25, 0.25, 0.25], ["P", "24g", 0, 0.146, 0.3483]], "relaxed_in": "revPBE", "starting_structure": "a measured one from the Crystallography Open Database", "before_relaxation": {"space_group": "Im-3", "cell": {"a": 7.711}, "sites": [["Co", "8c", 0.25, 0.25, 0.25], ["P", "24g", 0, 0.1451, 0.349]]}}, "measured": ["Measured at an unlisted temperature: a = 7.711 Å (Jeitschko et al., Zeitschrift für anorganische und allgemeine Chemie 626, 1112, 2000; COD 1526482). The relaxed volume is 1.8% larger. In the measured cell, the relaxed fractional coordinates put every atom within 0.01 Å of its measured place."], "notes_on_the_results": {"notes": ["Relaxed CoP₃: space group Im-3, 16 atoms in the primitive cell, 14.58 Å³ per atom, 4.32 g/cm³", "Neighbours: Co has 6 P at 2.23 Å [CoP₆ octahedron, angles 84 to 96°]. P has 2 Co at 2.23 Å and 2 P at 2.26 and 2.35 Å. The shortest Co–Co distance is 3.88 Å.", "Formation energy: −0.479 eV per atom, from ferromagnetic hcp Co (space group P6_3/mmc) and black P (space group Cmce; measured enthalpies start from red P or else from white P, which lies higher).", "Magnetism: no moments. No lower state came from starting with parallel spins.", "Band gap (revPBE): none, as the valence and conduction bands overlap, by at least 0.12 eV. The density of states at the Fermi level, averaged over about 0.1 eV, is 0.04 per eV per atom."]}, "run_times": {"this_calculation": ["revPBE single point, 5 runs (16 atoms): from 5 s (6×6×6 k-mesh, light settings) to 13 s (6×6×6 k-mesh, spin-polarised, light settings) on 4 vCPUs, summing to 36 s.", "revPBE relaxation (16 atoms, 6×6×6 k-mesh, 5 steps): 18 s on 4 vCPUs (AMD EPYC).", "revPBE single point with band energies, 2 runs (16 atoms, 6×6×6 k-mesh): 5 s (bands at 12 k-points) and 10 s (bands at 57 k-points) on 4 vCPUs (AMD EPYC).", "revPBE single point with band energies (16 atoms, 6×6×6 k-mesh, bands at 191 k-points): 7 s on 16 vCPUs (AMD EPYC).", "Together these used 6.5 vCPU-minutes."]}}